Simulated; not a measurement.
{"formula": "Sb2SiTe4", "space_group": "R-3m", "property": "one free layer's structure and bands, and the energy to peel it off the crystal", "method": {"name": "r²SCAN+rVV10, with HSE06 for the gap that is marked so", "program": "dft", "known_error": "In our tests its exfoliation energies lay within the wide scatter of measurements for three crystals and 35% under the one measurement for a fourth, the gaps of 11 monolayers were on average a fifth narrower than tunnelling spectra give on a substrate (which itself narrows them), and the ionisation energies of three dichalcogenides were within 0.15 eV of the usual values on a substrate, so that with the narrow gaps their affinities came out 0.4 to 0.6 eV too large, while wide-gap BN's ionisation energy was 1.5 eV too small. Those tests were all without HSE06."}, "notes": ["Here k is in the reciprocal vectors of the layer's cell.", "The layer's other figures leave out spin–orbit coupling.", "The shortest contact between the crystal's layers is Te–Te.", "The layer was relaxed with about 14 Å of vacuum between its images, keeping its symmetry, and wasn't tested for distortions or unstable vibrations. Its cell is converged to about 0.3% by its stress, with any steps made between relaxations in fixed cells.", "The space group and the ground state are the bulk crystal's, as are the sizes of the errors in the later notes, though their warnings about the method hold for the layer too.", "The remaining notes are on the crystal's structure and ground state.", "Without spin–orbit coupling, a narrow gap in r²SCAN+rVV10 of a compound of Sb, Te, Hg or Tl can be too wide as well as too narrow.", "With spin–orbit coupling a gap in r²SCAN+rVV10 is usually too narrow, so it needn't be nearer the real one than the gap without."], "caution": "Some of these results are doubtful; see the notes after them.", "values": {"exfoliation_energy_meV_per_Å2": 20.8, "exfoliation_energy_meV_per_atom": 46, "layer_band_gap_eV": 0.61, "layer_gap_is_direct": null, "layer_least_direct_gap_eV": 0.68, "layer_least_direct_gap_at": "a point 0.1 of the way from Γ to M", "layer_band_gap_hse06_eV": 0.84, "layer_band_gap_with_spin_orbit_eV": 0.41, "layer_ionisation_energy_eV": 4.75, "layer_electron_affinity_eV": 4.13, "layer_magnetic_order": "none", "layer_thickness_between_outermost_nuclei_Å": 10.75, "layer_strain_when_freed_percent": -0.3, "layer_spacing_in_the_crystal_Å": 13.76, "shortest_contact_between_layers_Å": 3.89}, "structure": {"free_layer": {"layer_group_in_its_standard_setting": "p-3m1", "cell": {"a": 4.208, "b": 4.208, "gamma": 120.0}, "columns": ["element", "x", "y", "height_Å"], "atoms": [["Sb", 0.6667, 0.3333, -3.654], ["Sb", 0.3333, 0.6667, 3.654], ["Si", 0.0, 0.0, 0.0], ["Te", 0.0, 0.0, -5.375], ["Te", 0.3333, 0.6667, -1.607], ["Te", 0.6667, 0.3333, 1.607], ["Te", 0.0, 0.0, 5.375]], "relaxed_in": "r²SCAN+rVV10"}, "bulk_crystal": {"cell": {"a": 4.22, "c": 41.272}, "sites": [["Sb", "6c", 0, 0, 0.4215], ["Si", "3a", 0, 0, 0], ["Te", "6c", 0, 0, 0.13], ["Te", "6c", 0, 0, 0.2947]], "relaxed_in": "r²SCAN+rVV10", "starting_structure": "a calculated one from the Alexandria database"}}, "ground_state": {"method": "r²SCAN+rVV10", "program": "dft", "energy_above_hull_meV_per_atom": 110, "magnetic_order": "none"}, "notes_on_the_results": {"notes": ["The layer's gap comes out indirect, with its valence top at a point near k = (0.22, 0.04) and its conduction bottom at a point 0.1 of the way from Γ to M, but by under 0.1 eV, too little for the method to settle.", "In HSE06, by the DFT code, at the same positions and without spin–orbit coupling, the layer's gap is 0.84 eV, direct or nearly so. The crystal's gap in HSE06 is 0.39 eV.", "In the DFT code's r²SCAN+rVV10, the layer's gap is 0.41 eV with spin–orbit coupling and 0.61 eV without."]}, "run_times": {"this_property": ["r²SCAN+rVV10 single point, 7 runs (7 atoms): from 7 s (64 k-points, cell with vacuum) to 12 s (192 k-points) on 4 vCPUs (AMD EPYC), summing to 64 s.", "r²SCAN+rVV10 single point (7 atoms, 192 k-points): 6 s on 16 vCPUs (AMD EPYC).", "r²SCAN+rVV10 relaxation in a fixed cell, 3 runs (7 atoms, 64 k-points, cell with vacuum): from 9 s (4 steps) to 15 s (6 steps) on 4 vCPUs (AMD EPYC), summing to 36 s.", "r²SCAN+rVV10 single point with band energies, 4 runs (7 atoms, 64 k-points, cell with vacuum): from 5 s (bands at 72 k-points) to 8 s (bands at 71 k-points) on 16 vCPUs (AMD EPYC), summing to 26 s.", "r²SCAN+rVV10 single point with band energies, 6 runs (7 atoms, 64 k-points, cell with vacuum): from 9 s (bands at 19 k-points) to 15 s (bands at 43 k-points) on 4 vCPUs (AMD EPYC), summing to 76 s.", "HSE06 single point with band energies, 3 runs (7 atoms): from 32 s (100 k-points, bands at 7 k-points) to 37 s (98 k-points, bands at 10 k-points, cell with vacuum) on 16 vCPUs (AMD EPYC), summing to 1.7 min.", "r²SCAN+rVV10+SOC single point with band energies, 2 runs (7 atoms, 36 k-points, cell with vacuum): 8 s (bands at 12 k-points) and 11 s (with a search for the band edges over many further k-points) on 16 vCPUs.", "Together these used 52 vCPU-minutes."]}}